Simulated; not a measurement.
{"formula": "Cu3TiTe4", "space_group": "P-43m", "property": "electric field gradients and quadrupole couplings", "method": {"name": "r²SCAN+rVV10", "program": "dft", "known_error": "In our tests on 74 crystals, 83 quadrupole couplings of various elements lay typically 10% from the measured ones, and within 25% four times in five, though small ones can be far off."}, "notes": ["The gradients are for atoms at rest. Vzz is the tensor's principal value of largest size. A coupling is the size of eQVzz/h, for the isotope's tabulated quadrupole moment Q (Stone, IAEA, INDC(NDS)-0833, 2021).", "Spin–orbit coupling is left out, which can move the gradients at and beside Te. In our tests it moved some heavy elements' by next to nothing, and Bi's in Bi₂Se₃ by over half."], "caution": "Some of these results are doubtful; see the notes after them.", "structure": {"cell": {"a": 5.859}, "sites": [["Cu", "3c", 0, 0.5, 0.5], ["Ti", "1b", 0.5, 0.5, 0.5], ["Te", "4e", 0.2394, 0.2394, 0.2394]], "relaxed_in": "r²SCAN+rVV10", "starting_structure": "a calculated one, made by putting other elements into a structure from the Materials Project or the Crystallography Open Database and relaxing it with the learned potential PET-OMat"}, "values": {"sites": {"Cu": {"Vzz_1e21_V_per_m2": -1.15, "asymmetry": 0.0, "Vzz_axis": "along ⟨100⟩", "isotope": "63Cu", "quadrupole_coupling_size_MHz": 6.12, "highest_NQR_line_MHz": 3.06}, "Ti": {"Vzz_1e21_V_per_m2": 0.0}, "Te": {"Vzz_1e21_V_per_m2": -16.9, "asymmetry": 0.0}}}, "ground_state": {"method": "r²SCAN+rVV10", "program": "dft", "energy_above_hull_meV_per_atom": 10, "magnetic_order": "none"}, "notes_on_the_results": {"notes": ["Among the atoms of Cu, Vzz lies along 3 different directions.", "By Löwdin's projections, Cu's d orbitals hold 9.74 electrons, and dxy + dx²−y² − (dxz + dyz)/2 − dz² is +0.02, with z along the axis of Vzz. These counts move charge from anions to cations, so they compare only between sites with like neighbours, and to about 0.03 electron. A positive imbalance makes Vzz more positive, but uneven p orbitals, which aren't counted, often outweigh it.", "At Te, a coarser mesh of k-points may change the gradient by up to a quarter, or by 0.04 × 10²¹ V/m² where it is small."]}, "run_times": {"this_property": ["r²SCAN+rVV10 single point with electric field gradients (8 atoms, 2,048 k-points): 15 s on 16 vCPUs (AMD EPYC).", "r²SCAN+rVV10 single point with electric field gradients (8 atoms, 11×11×11 k-mesh): 30 s on 4 vCPUs (AMD EPYC).", "r²SCAN+rVV10 single point (8 atoms, 500 k-points): 21 s on 4 vCPUs (AMD EPYC).", "Together these used 7.4 vCPU-minutes."]}}